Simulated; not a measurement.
{"formula": "CaAsI", "space_group": "P2_1/m", "property": "plasma frequency and Fermi velocity", "method": {"name": "r²SCAN+rVV10", "program": "The DFT code and BoltzTraP2 26.3.1", "known_error": "In our tests on 28 metals, its plasma frequencies missed the measured ones by 13% in the median and were mostly too high, most of all in the magnets Fe and FeSn, at 1.7 and 2.6 times the measured."}, "notes": ["BoltzTraP2 interpolated the bands from 14080 irreducible k-points. The sums over the Fermi surface are at 300 K, without spin–orbit coupling. The plasma frequency is Drude's, unscreened. All electrons are taken to have one mean free path λ, which isn't calculated. Correlations that make electrons heavier are left out."], "caution": "Some of these results are doubtful; see the notes after them.", "structure": {"cell": {"a": 4.082, "b": 3.962, "c": 10.727, "beta": 91.37}, "sites": [["Ca", "2e", 0.2299, 0.25, 0.2153], ["As", "2e", 0.7009, 0.25, 0.0046], ["I", "2e", 0.2595, 0.25, 0.6469]], "relaxed_in": "r²SCAN+rVV10", "starting_structure": "a calculated one from the Alexandria database"}, "values": {"plasma_frequency_eV": 1.0, "rms_fermi_velocity_1e5_m_per_s": 4.05, "resistivity_times_mean_free_path_1e-16_ohm_m2": 351, "lowest_plasma_frequency_eV": 0.07, "highest_plasma_frequency_eV": 1.55, "resistivity_times_mean_free_path_along_best_axis_1e-16_ohm_m2": 167, "resistivity_times_mean_free_path_along_worst_axis_1e-16_ohm_m2": null}, "ground_state": {"method": "r²SCAN+rVV10", "program": "dft", "energy_above_hull_meV_per_atom": 13, "magnetic_order": "none"}, "notes_on_the_results": {"notes": ["The plasma frequency is 1.55 eV along b, 0.75 along a and 0.07 along c, with a root mean square of 1.00. On their own k-mesh, these sums have 0.067 states per eV and atom at the Fermi level.", "The resistivity times λ is 167 × 10⁻¹⁶ Ω m² along b, 395 along a and 26000 along c, with a harmonic mean of 351. A product of over 999 isn't given as a value, since it is only rough, and the k-mesh's noise can make it far too low.", "A plasma frequency under 0.2 eV may be mostly the k-mesh's noise.", "In this method it has few carriers, whose number rests on a slight overlap of the bands, so these figures are only rough.", "The remaining notes are on the crystal's structure and ground state.", "The ground state's bands, in r²SCAN+rVV10, touch or overlap only slightly, and that functional can close a real gap."]}, "run_times": {"this_property": ["r²SCAN+rVV10 single point with band energies, 17 runs (6 atoms, 120 k-points): from 9 s (bands at 323 k-points) to 65 s (bands at 2,816 k-points) on 16 vCPUs, summing to 7.6 min.", "BoltzTraP2, band interpolation and Boltzmann transport, 4 runs (6 atoms, 2 bands): from 3 s (113 irreducible k-points) to 25 s (2,328 irreducible k-points) on 4 vCPUs (AMD EPYC), summing to 37 s.", "BoltzTraP2, band interpolation and Boltzmann transport, 2 runs (6 atoms, 2 bands): 2.0 min (6,749 irreducible k-points) and 8.9 min (14,080 irreducible k-points) on 32 vCPUs.", "Together these used 7.9 vCPU-hours."]}}